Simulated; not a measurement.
{"formula": "Mn3Cr2Si3O12", "space_group": "Ia-3d", "property": "refractive index and optical absorption", "method": {"name": "r²SCAN+U by independent particles, moved to HSE06's gap, without excitons, local fields, phonons or spin–orbit coupling", "program": "dft", "known_error": "We have no test on magnets, and in our tests on 54 other crystals with direct gaps over 1.2 eV, it missed the refractive index measured below the gap by 3% on average."}, "notes": ["In a magnet one shift for all transitions is crude, and those within an ion's own shell, which colour many such crystals, are missing.", "The onsets share the error of HSE06's gap. In our tests on 44 magnetic insulators of 3d metals, HSE06 missed the measured gap, mostly an edge of absorption, by 0.7 eV on average, and was usually too wide.", "The remaining notes are on the crystal's structure and ground state.", "In our tests on oxides, the gap in r²SCAN with a U missed measured ones by 0.5 eV on average, and was about as often too wide as too narrow.", "r²SCAN+U can choose the wrong magnetic order, or give one to a crystal that really has none."], "values": {"refractive_index_at_long_wavelengths": 1.86, "electronic_permittivity": 3.46, "refractive_index_at_589_nm": 1.89, "abbe_number": 47, "onset_of_direct_absorption_at_1_per_μm_eV": 4.89, "onset_above_band_gap_eV": 0.29, "onset_of_direct_absorption_at_10_per_μm_eV": 5.78, "direct_absorption_at_589_nm_per_μm": 0, "efficiency_of_an_ideal_solar_cell_0.5_μm_thick_by_direct_absorption_percent": 0.0}, "structure": {"cell": {"a": 11.782}, "sites": [["Mn", "24c", 0.125, 0, 0.25], ["Cr", "16a", 0, 0, 0], ["Si", "24d", 0.375, 0, 0.25], ["O", "96h", 0.036, 0.0509, 0.6558]], "relaxed_in": "r²SCAN+U (U = 1.7 eV on Mn and 1 eV on Cr)", "starting_structure": "a calculated one from the Materials Project"}, "ground_state": {"method": "r²SCAN+U", "program": "dft", "energy_above_hull_meV_per_atom": 14, "magnetic_order": "ferromagnetic"}, "notes_on_the_results": {"notes": ["Every transition is moved up by 1.40 eV, which makes the least direct gap 4.68 eV, as in HSE06. The band gap in HSE06 is 4.60 eV, and without a phonon or the flip of a spin nothing is absorbed between the two.", "The transition across r²SCAN+U's least direct gap, at Γ, is forbidden or nearly so: its Kane energy 2|p|²/m is under 0.01 eV. The first transition at that point whose mean Kane energy is 1 eV or more lies 1.54 eV higher.", "Up to 12 eV, the mean ε₂, smoothed by 0.1 eV, has peaks of 0.82 at 5.9 eV, 3.8 at 7.7 eV and 4.4 at 9.3 eV."]}, "run_times": {"this_property": ["HSE06 single point (80 atoms, 2×2×2 k-mesh, spin-polarised): 48 s on 32 vCPUs (AMD EPYC).", "r²SCAN+U single point with independent-particle optics (80 atoms, 4×4×4 k-mesh, 652 bands, k·p interpolation between the k-points, spin-polarised): 3.3 min on 16 vCPUs (AMD EPYC).", "r²SCAN+U single point with independent-particle optics (80 atoms, 4×4×4 k-mesh, 1 k-point for the optics, 213 empty bands, spin-polarised): 2.7 min on 16 vCPUs (AMD EPYC).", "Together these used 2.0 vCPU-hours."]}}